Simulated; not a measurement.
{"series": "decomposition of an adsorbed fragment, as the face changes (reaction: NH₂* → NH* + H*; crystal: diamond; cover of the other sites: H; other atom's group: nothing)", "what_changes": "the face", "about": "These values are gathered from the members' own records, and the series may have further members that aren't given here. A pair of members is compared in the methods that have both. The methods disagree on it if two put it in opposite orders, each by more than any stated margin, and it's otherwise too close to tell if one is within that margin. Signs are counted likewise. A percentage is null where the mean size is within the margin. Agreement between methods doesn't show that they're right.", "quantities": [{"quantity": "the barrier from the lowest earlier minimum on the surface to the saddle, in eV", "methods_and_checks": ["Plane-wave PAW DFT on slabs in VASP 6.6.1, with no zero-point terms. A learned potential proposed the structures, r²SCAN+rVV10 converged them, and any other method is a single point on those. This sort of step missed our check against measurements. Against a barrier that we estimated from the measured lifetime of SiH₃ on Si(001) and an assumed prefactor, with zero-point terms added and the lowest of our mechanisms, r²SCAN+rVV10 was 0.34 eV too low (36% of its size). On the same structures the error was 0.34 eV (37%) in HSE06-D3(BJ), 0.53 eV (56%) in rev-vdW-DF2, 0.40 eV (43%) in RPBE. These checks, and any counts of repeated searches, are from calculations in our DFT code, another code. On our DFT code's structures for 81 cases, VASP's barriers and energies differed from that code's by a mean 0.016 eV in r²SCAN+rVV10 (1.4% of their mean size), by 0.009 eV or less in HSE06-D3(BJ) and RPBE (under 1%), and by 0.031 eV in rev-vdW-DF2 (3%). In the 38 quickest of 64 cases that were repeated whole, r²SCAN+rVV10's values differed by a median 0.013 eV (1%). But three of those searches ended with another path or site, and had values up to fourfold, or 1.5 eV, apart. RPBE has no dispersion term, so can put a state that dispersion binds, as it does a large adsorbed molecule, far too high. The methods' agreement is therefore also counted without it. A value “on a cluster” is a hybrid's on the slab, corrected to the named method on a cluster that is cut from it, and so isn't independent of that hybrid's."], "members": [{"member": "(110), at two bonded surface atoms (C–NH₂ and bare C)", "r²SCAN+rVV10": 1.72, "CCSD(T) on a cluster": 1.81, "HSE06-D3(BJ)": 1.78, "rev-vdW-DF2": 1.56, "RPBE": 1.61, "ωB97M-V on a cluster": 1.84}, {"member": "(111), at two neighbouring top atoms (C–NH₂ and bare C)", "r²SCAN+rVV10": 1.36, "CCSD(T) on a cluster": 1.5, "HSE06-D3(BJ)": 1.45, "rev-vdW-DF2": 1.18, "RPBE": 1.24, "ωB97M-V on a cluster": 1.55}], "agreement": {"margin": 0.03, "all methods but CCSD(T) on a cluster and RPBE and ωB97M-V on a cluster": {"on_each_member's_sign": {"agree": 2, "disagree": 0}, "on_each_pair's_order": {"agree": 1, "disagree": 0}}, "all methods": {"on_each_member's_sign": {"agree": 2, "disagree": 0}, "on_each_pair's_order": {"agree": 1, "disagree": 0}}, "HSE06-D3(BJ) against r²SCAN+rVV10": {"on_each_member's_sign": {"agree": 2, "disagree": 0}, "on_each_pair's_order": {"agree": 1, "disagree": 0}, "mean_difference": 0.075, "mean_absolute_difference_as_percent_of_the_mean_size": 4.9, "mean_absolute_difference_in_changes_between_members_as_percent_of_their_mean_size": 8.3}, "rev-vdW-DF2 against r²SCAN+rVV10": {"on_each_member's_sign": {"agree": 2, "disagree": 0}, "on_each_pair's_order": {"agree": 1, "disagree": 0}, "mean_difference": -0.17, "mean_absolute_difference_as_percent_of_the_mean_size": 11.0, "mean_absolute_difference_in_changes_between_members_as_percent_of_their_mean_size": 5.6}, "CCSD(T) on a cluster against r²SCAN+rVV10": {"on_each_member's_sign": {"agree": 2, "disagree": 0}, "on_each_pair's_order": {"agree": 1, "disagree": 0}, "mean_difference": 0.115, "mean_absolute_difference_as_percent_of_the_mean_size": 7.5, "mean_absolute_difference_in_changes_between_members_as_percent_of_their_mean_size": 13.9}, "RPBE against r²SCAN+rVV10": {"on_each_member's_sign": {"agree": 2, "disagree": 0}, "on_each_pair's_order": {"agree": 1, "disagree": 0}, "mean_difference": -0.115, "mean_absolute_difference_as_percent_of_the_mean_size": 7.5, "mean_absolute_difference_in_changes_between_members_as_percent_of_their_mean_size": 2.8}, "ωB97M-V on a cluster against r²SCAN+rVV10": {"on_each_member's_sign": {"agree": 2, "disagree": 0}, "on_each_pair's_order": {"agree": 1, "disagree": 0}, "mean_difference": 0.155, "mean_absolute_difference_as_percent_of_the_mean_size": 10.1, "mean_absolute_difference_in_changes_between_members_as_percent_of_their_mean_size": 19.4}}}, {"quantity": "the largest rise on the whole way from the reactants to the products, any desorption included, in eV", "methods_and_checks": ["Plane-wave PAW DFT on slabs in VASP 6.6.1, with no zero-point terms. A learned potential proposed the structures, r²SCAN+rVV10 converged them, and any other method is a single point on those. This sort of step missed our check against measurements. Against a barrier that we estimated from the measured lifetime of SiH₃ on Si(001) and an assumed prefactor, with zero-point terms added and the lowest of our mechanisms, r²SCAN+rVV10 was 0.34 eV too low (36% of its size). On the same structures the error was 0.34 eV (37%) in HSE06-D3(BJ), 0.53 eV (56%) in rev-vdW-DF2, 0.40 eV (43%) in RPBE. These checks, and any counts of repeated searches, are from calculations in our DFT code, another code. On our DFT code's structures for 81 cases, VASP's barriers and energies differed from that code's by a mean 0.016 eV in r²SCAN+rVV10 (1.4% of their mean size), by 0.009 eV or less in HSE06-D3(BJ) and RPBE (under 1%), and by 0.031 eV in rev-vdW-DF2 (3%). In the 38 quickest of 64 cases that were repeated whole, r²SCAN+rVV10's values differed by a median 0.013 eV (1%). But three of those searches ended with another path or site, and had values up to fourfold, or 1.5 eV, apart. RPBE has no dispersion term, so can put a state that dispersion binds, as it does a large adsorbed molecule, far too high. The methods' agreement is therefore also counted without it. A value “on a cluster” is a hybrid's on the slab, corrected to the named method on a cluster that is cut from it, and so isn't independent of that hybrid's."], "members": [{"member": "(110), at two bonded surface atoms (C–NH₂ and bare C)", "r²SCAN+rVV10": 1.72, "CCSD(T) on a cluster": 1.81, "HSE06-D3(BJ)": 1.78, "rev-vdW-DF2": 1.56, "RPBE": 1.61, "ωB97M-V on a cluster": 1.84}, {"member": "(111), at two neighbouring top atoms (C–NH₂ and bare C)", "r²SCAN+rVV10": 1.36, "CCSD(T) on a cluster": 1.5, "HSE06-D3(BJ)": 1.45, "rev-vdW-DF2": 1.18, "RPBE": 1.24, "ωB97M-V on a cluster": 1.55}], "agreement": {"margin": 0.03, "all methods but CCSD(T) on a cluster and RPBE and ωB97M-V on a cluster": {"on_each_member's_sign": {"agree": 2, "disagree": 0}, "on_each_pair's_order": {"agree": 1, "disagree": 0}}, "all methods": {"on_each_member's_sign": {"agree": 2, "disagree": 0}, "on_each_pair's_order": {"agree": 1, "disagree": 0}}, "HSE06-D3(BJ) against r²SCAN+rVV10": {"on_each_member's_sign": {"agree": 2, "disagree": 0}, "on_each_pair's_order": {"agree": 1, "disagree": 0}, "mean_difference": 0.075, "mean_absolute_difference_as_percent_of_the_mean_size": 4.9, "mean_absolute_difference_in_changes_between_members_as_percent_of_their_mean_size": 8.3}, "rev-vdW-DF2 against r²SCAN+rVV10": {"on_each_member's_sign": {"agree": 2, "disagree": 0}, "on_each_pair's_order": {"agree": 1, "disagree": 0}, "mean_difference": -0.17, "mean_absolute_difference_as_percent_of_the_mean_size": 11.0, "mean_absolute_difference_in_changes_between_members_as_percent_of_their_mean_size": 5.6}, "CCSD(T) on a cluster against r²SCAN+rVV10": {"on_each_member's_sign": {"agree": 2, "disagree": 0}, "on_each_pair's_order": {"agree": 1, "disagree": 0}, "mean_difference": 0.115, "mean_absolute_difference_as_percent_of_the_mean_size": 7.5, "mean_absolute_difference_in_changes_between_members_as_percent_of_their_mean_size": 13.9}, "RPBE against r²SCAN+rVV10": {"on_each_member's_sign": {"agree": 2, "disagree": 0}, "on_each_pair's_order": {"agree": 1, "disagree": 0}, "mean_difference": -0.115, "mean_absolute_difference_as_percent_of_the_mean_size": 7.5, "mean_absolute_difference_in_changes_between_members_as_percent_of_their_mean_size": 2.8}, "ωB97M-V on a cluster against r²SCAN+rVV10": {"on_each_member's_sign": {"agree": 2, "disagree": 0}, "on_each_pair's_order": {"agree": 1, "disagree": 0}, "mean_difference": 0.155, "mean_absolute_difference_as_percent_of_the_mean_size": 10.1, "mean_absolute_difference_in_changes_between_members_as_percent_of_their_mean_size": 19.4}}}, {"quantity": "the reaction energy, in eV", "methods_and_checks": ["Plane-wave PAW DFT on slabs in VASP 6.6.1, with no zero-point terms. A learned potential proposed the structures, r²SCAN+rVV10 converged them, and any other method is a single point on those. This sort of step missed our check against measurements. Against a barrier that we estimated from the measured lifetime of SiH₃ on Si(001) and an assumed prefactor, with zero-point terms added and the lowest of our mechanisms, r²SCAN+rVV10 was 0.34 eV too low (36% of its size). On the same structures the error was 0.34 eV (37%) in HSE06-D3(BJ), 0.53 eV (56%) in rev-vdW-DF2, 0.40 eV (43%) in RPBE. These checks, and any counts of repeated searches, are from calculations in our DFT code, another code. On our DFT code's structures for 81 cases, VASP's barriers and energies differed from that code's by a mean 0.016 eV in r²SCAN+rVV10 (1.4% of their mean size), by 0.009 eV or less in HSE06-D3(BJ) and RPBE (under 1%), and by 0.031 eV in rev-vdW-DF2 (3%). In the 38 quickest of 64 cases that were repeated whole, r²SCAN+rVV10's values differed by a median 0.013 eV (1%). But three of those searches ended with another path or site, and had values up to fourfold, or 1.5 eV, apart. RPBE has no dispersion term, so can put a state that dispersion binds, as it does a large adsorbed molecule, far too high. The methods' agreement is therefore also counted without it. A value “on a cluster” is a hybrid's on the slab, corrected to the named method on a cluster that is cut from it, and so isn't independent of that hybrid's."], "members": [{"member": "(110), at two bonded surface atoms (C–NH₂ and bare C)", "r²SCAN+rVV10": 0.0, "CCSD(T) on a cluster": -0.05, "HSE06-D3(BJ)": 0.02, "rev-vdW-DF2": -0.01, "RPBE": 0.04, "ωB97M-V on a cluster": -0.03}, {"member": "(111), at two neighbouring top atoms (C–NH₂ and bare C)", "r²SCAN+rVV10": 0.04, "CCSD(T) on a cluster": -0.02, "HSE06-D3(BJ)": 0.05, "rev-vdW-DF2": 0.04, "RPBE": 0.05, "ωB97M-V on a cluster": 0.0}], "agreement": {"margin": 0.03, "all methods but CCSD(T) on a cluster and RPBE and ωB97M-V on a cluster": {"on_each_member's_sign": {"agree": 1, "disagree": 0, "too_close_to_tell": 1}, "on_each_pair's_order": {"agree": 0, "disagree": 0, "too_close_to_tell": 1}}, "all methods": {"on_each_member's_sign": {"agree": 0, "disagree": 1, "too_close_to_tell": 1}, "on_each_pair's_order": {"agree": 0, "disagree": 0, "too_close_to_tell": 1}}, "HSE06-D3(BJ) against r²SCAN+rVV10": {"on_each_member's_sign": {"agree": 1, "disagree": 0, "too_close_to_tell": 1}, "on_each_pair's_order": {"agree": 0, "disagree": 0, "too_close_to_tell": 1}, "mean_difference": 0.015, "mean_absolute_difference_as_percent_of_the_mean_size": null, "mean_absolute_difference_in_changes_between_members_as_percent_of_their_mean_size": 25.0}, "rev-vdW-DF2 against r²SCAN+rVV10": {"on_each_member's_sign": {"agree": 1, "disagree": 0, "too_close_to_tell": 1}, "on_each_pair's_order": {"agree": 1, "disagree": 0}, "mean_difference": -0.005, "mean_absolute_difference_as_percent_of_the_mean_size": null, "mean_absolute_difference_in_changes_between_members_as_percent_of_their_mean_size": 25.0}, "CCSD(T) on a cluster against r²SCAN+rVV10": {"on_each_member's_sign": {"agree": 0, "disagree": 0, "too_close_to_tell": 2}, "on_each_pair's_order": {"agree": 0, "disagree": 0, "too_close_to_tell": 1}, "mean_difference": -0.055, "mean_absolute_difference_as_percent_of_the_mean_size": null, "mean_absolute_difference_in_changes_between_members_as_percent_of_their_mean_size": 25.0}, "RPBE against r²SCAN+rVV10": {"on_each_member's_sign": {"agree": 1, "disagree": 0, "too_close_to_tell": 1}, "on_each_pair's_order": {"agree": 0, "disagree": 0, "too_close_to_tell": 1}, "mean_difference": 0.025, "mean_absolute_difference_as_percent_of_the_mean_size": null, "mean_absolute_difference_in_changes_between_members_as_percent_of_their_mean_size": 75.0}, "ωB97M-V on a cluster against r²SCAN+rVV10": {"on_each_member's_sign": {"agree": 0, "disagree": 0, "too_close_to_tell": 2}, "on_each_pair's_order": {"agree": 0, "disagree": 0, "too_close_to_tell": 1}, "mean_difference": -0.035, "mean_absolute_difference_as_percent_of_the_mean_size": null, "mean_absolute_difference_in_changes_between_members_as_percent_of_their_mean_size": 25.0}}}]}